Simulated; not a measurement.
{"formula": "Hg2ZnS3", "space_group": "P3m1", "property": "second-order optical susceptibility", "method": {"name": "r²SCAN perturbation theory to third order, for the electrons at low frequency with the ions held", "program": "The DFT code, with our own scripts for the figures over directions", "known_error": "The error of these figures isn't known, since our tests against measurement counted no such run."}, "notes": ["The response has local fields but no excitons, and keeps r²SCAN's own gap, which is about 0.4 eV on its k-mesh, though a mesh can miss the band edges.", "The values leave out spin–orbit coupling."], "caution": "Some of these results are doubtful; see the notes after them.", "values": {"powder_d_pm_per_V": null, "largest_d_with_pump_and_harmonic_polarised_alike_pm_per_V": null}, "structure": {"cell": {"a": 4.041, "c": 10.07}, "sites": [["Hg", "1a", 0, 0, 0], ["Hg", "1b", "1/3", "2/3", 0.3522], ["Zn", "1c", "2/3", "1/3", 0.67], ["S", "1a", 0, 0, 0.2503], ["S", "1b", "1/3", "2/3", 0.6041], ["S", "1c", "2/3", "1/3", 0.9]], "relaxed_in": "r²SCAN", "starting_structure": "a calculated one from the Alexandria database"}, "ground_state": {"method": "r²SCAN", "program": "dft", "energy_above_hull_meV_per_atom": 55, "magnetic_order": "none"}, "notes_on_the_results": {"notes": ["This run failed a check, so its figures are only in these notes, as calculated, and aren't given as values. In r²SCAN the least direct gap is only 0.38 eV, under our limit of 0.7 eV, below which a response of third order depends strongly on the gap, and may not be converged.", "d = χ⁽²⁾/2 in pm/V, with x along a and z along c: d₃₃ = +167, d₂₂ = −67.3, d₃₁ = +22.8, and symmetry gives the rest.", "Kurtz and Perry's root mean square over orientations, as for a powder, is 93.0 pm/V. With the pump and its harmonic polarised alike, d reaches 167 pm/V, along c.", "The electrons' refractive index at low frequency is 2.916 for light polarised across c and 2.894 along it. Miller's ratio, the powder's d over the cube of the mean susceptibility of 7.46, is 0.224 pm/V. The run bounds its own numerical error at 0.30 pm/V in an entry of d.", "The remaining notes are on the crystal's structure and ground state.", "In r²SCAN, a gap as narrow as this crystal's is often half the real one, or less."]}, "run_times": {"this_property": ["r²SCAN DFPT Raman tensors and χ⁽²⁾ with their ground state (6 atoms, 108 k-points, 605-point k-mesh for the density and further k-points of its own for the field's response): 4.2 min on 16 vCPUs (AMD EPYC)."]}}